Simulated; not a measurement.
{"material": "amorphous SiO₂/largely crystalline HfO₂ with an oxide layer of 75% Yb and 25% Ba", "family": "dipole layers between amorphous silica and largely crystalline hafnia", "design": {"dopant": "Ba", "codopant": "Yb", "share": 75}, "added_cations_1e14_per_cm2": {"Ba": 1.81, "Yb": 5.44}, "method": "Learned potentials made this structure. NEP89 quenched the two films, and PET-MAD relaxed them, and then, with every mass set to 25 u, melted the middle of the stack at 5000 K, held it at 3200 K for 4.5 ps, cooled it to 1400 K in 9 ps and then to 100 K, and relaxed it. r²SCAN in VASP at 420 eV (PAW, Γ point, dipole correction) then relaxed it for up to 12 steps, towards 0.12 eV/Å. Atoms tagged 0 stayed where the potentials put them, and those tagged 2 moved as one body. A threshold shift is the vacuum step of a blank, which is the same stack with a layer of HfO₂, less this stack's. The learned potential is poor for open 4f shells, so it melted Lu in place of Yb, and only the DFT relaxation tells the two apart. There Yb is trivalent, with its 4f electrons held in the core, so their levels are left out of the gap. Our DFT code has no PAW file of Eu, Gd or Yb with 4f in the core, so VASP calculated these cells. The undoped ones are our DFT code's.", "check_against_measurements": "This method missed its check: for six elements, differences between mean shifts were 0.32 V off, where 0.25 was allowed and predicting no change gives 0.44. That supports a large change's direction, and not its size. The other quantities are unchecked. No measured shift was compared for Ba. No measured shift was compared for Yb.", "limits": "There is no silicon channel, gate metal or fixed charge, and the layer was put at the interface by hand. The potentials have no explicit long-range electrostatics. PET-MAD's energies favour large dipoles more than r²SCAN's do, so it probably exaggerates differences between layers. The slab's free faces can set its gap. The melt's height is fixed by an assumed volume for each oxide, which the added thickness mostly repeats.", "note": "This is one small glass. Its step scatters from glass to glass by 0.6 to 1.2 V, depending on the layer, so only the mean of many is a prediction. A state's shares are of its weight inside VASP's PAW spheres, and another division would give other shares.", "zero_of_the_shifts": "The blank only adds HfO₂ to HfO₂, which should shift nothing, yet its vacuum step lies 0.26 ± 0.05 V from that of the stack with no layer, for an unknown cause. So the zero of these shifts is unsure by about that much, and those from the blank were mostly more negative than the measured ones.", "threshold_shift_of_all_cells_V": {"mean": -0.688, "standard_error": 0.084, "cells": 128, "mean_from_the_stack_with_no_layer": -0.423}, "r2SCAN": {"vacuum_step_hafnia_less_silica_eV": 0.226, "slab_gap_eV": 2.698, "highest_filled_state_shares": {"O": 0.88, "Si": 0.0, "Hf": 0.02, "Yb": 0.09, "Ba": 0.0}, "lowest_empty_state_shares": {"O": 0.61, "Si": 0.38, "Hf": 0.0, "Yb": 0.0, "Ba": 0.01}, "threshold_shift_V": -1.202, "largest_force_left_eV_per_angstrom": 0.408, "dopants": {"Ba": {"effective_coordination_number": 6.33, "oxygen_bond_angstrom": 2.838, "share_of_its_oxygens_on_Si": 0.57, "share_of_its_oxygens_on_Hf": 0.36}, "Yb": {"effective_coordination_number": 4.86, "oxygen_bond_angstrom": 2.183, "share_of_its_oxygens_on_Si": 0.65, "share_of_its_oxygens_on_Hf": 0.43}}, "Si_O_Si_bridges": 39, "oxygens_on_one_Si": 17, "O_O_bonds": 0}, "structure_from_the_learned_potentials": {"cell_angstrom": [10.5, 10.5, 29.0], "elements": "O O O O O O Si O Si Si Si O O O O O Si Si Si O O O O O O Si Si Si O O O Si O O O O Si O O O O Si O O O O Si Si O O Si Si O O Si O O O O O Si Si Si Si O O O Si O O O Si O O Hf O O Hf O Hf O O O Hf O Hf O O O O Hf O Hf Hf Hf Hf O O O O O O Hf O O O Hf O Hf O O O O Hf O O Hf Hf O O O Hf O O Hf O Hf O O O Hf Hf O O O Hf Hf O O O O Hf O O O O O Yb O Yb O Yb Ba Yb O O Yb O O O Yb Ba O", "tags": "1011100110110100010100100110001000010111100100001000111100111110010101012111221222212211122121112112112221111211222212122112211221112212211122211111111111111111111", "positions_angstrom": [[2.656, 3.122, 18.976], [5.072, 6.774, 6.313], [5.912, 5.784, 9.501], [6.153, 4.045, 12.531], [5.281, 0.599, 15.581], [7.881, 7.636, 5.976], [1.552, 8.604, 6.318], [3.857, 7.624, 12.859], [4.383, 5.241, 9.562], [4.148, 9.952, 6.151], [4.579, 2.044, 15.724], [5.242, 8.096, 10.578], [2.979, 3.093, 6.22], [4.467, 3.83, 10.335], [3.766, 5.393, 8.043], [9.77, 1.144, 8.408], [4.413, 2.364, 6.452], [2.741, 7.814, 14.106], [8.202, 1.289, 8.812], [3.533, 6.167, 10.575], [1.189, 4.68, 7.802], [5.832, 3.13, 6.144], [0.812, 5.352, 13.053], [2.469, 7.542, 7.183], [9.342, 5.638, 5.255], [1.004, 8.197, 10.236], [3.266, 1.112, 11.688], [9.357, 4.074, 5.702], [6.7, 7.83, 8.168], [0.802, 9.751, 7.182], [1.19, 6.859, 9.332], [0.252, 5.694, 8.663], [4.373, 0.968, 5.604], [9.897, 6.681, 7.663], [2.63, 5.498, 5.72], [7.865, 7.37, 10.317], [3.447, 0.871, 8.605], [8.035, 3.214, 14.159], [0.549, 9.664, 9.645], [4.575, 1.997, 12.126], [10.276, 7.707, 11.229], [7.42, 2.819, 6.424], [1.883, 1.278, 8.422], [3.59, 4.333, 12.879], [0.444, 3.66, 5.614], [4.423, 2.023, 8.04], [1.805, 4.212, 6.345], [0.62, 0.262, 8.421], [3.678, 8.819, 15.062], [3.784, 10.035, 7.744], [9.432, 7.019, 6.123], [6.34, 7.835, 6.59], [1.81, 1.763, 11.95], [9.732, 5.329, 9.902], [6.397, 7.312, 9.676], [2.47, 8.491, 10.855], [8.34, 2.939, 5.016], [7.462, 1.465, 7.357], [3.332, 10.449, 12.826], [3.619, 0.606, 10.176], [4.662, 3.62, 11.98], [9.108, 6.546, 10.931], [3.781, 7.611, 11.219], [3.541, 6.37, 6.768], [8.438, 3.956, 7.1], [7.703, 1.492, 10.223], [2.795, 9.296, 5.446], [6.613, 3.978, 14.094], [5.598, 9.187, 6.026], [3.043, 2.065, 15.135], [0.24, 7.899, 5.579], [8.492, 10.236, 14.221], [7.814, 3.051, 21.966], [10.474, 6.49, 18.752], [1.603, 6.72, 20.01], [1.622, 4.374, 16.52], [7.813, 10.052, 21.967], [3.975, 1.298, 22.463], [1.064, 4.876, 20.498], [1.31, 6.546, 23.558], [7.858, 1.3, 23.924], [10.342, 6.548, 22.165], [10.341, 3.048, 22.167], [4.713, 3.095, 19.236], [2.605, 4.797, 23.935], [1.31, 3.046, 23.559], [3.804, 8.159, 20.286], [1.339, 8.472, 13.724], [9.268, 1.377, 20.332], [7.857, 4.799, 23.922], [6.565, 3.046, 23.553], [6.566, 7.351, 19.766], [9.227, 4.798, 22.451], [1.125, 2.98, 20.143], [7.08, 5.157, 16.843], [10.169, 10.06, 19.867], [0.164, 1.297, 23.979], [4.325, 2.369, 17.306], [9.202, 8.346, 20.395], [5.418, 1.296, 23.984], [8.194, 3.534, 17.21], [6.59, 2.26, 19.147], [1.311, 10.046, 23.559], [0.163, 4.798, 23.981], [2.564, 6.55, 21.977], [9.936, 6.107, 15.606], [4.889, 6.575, 19.282], [8.694, 4.719, 20.17], [10.138, 9.559, 16.412], [10.34, 10.047, 22.168], [1.252, 8.757, 19.9], [4.095, 1.237, 20.263], [5.088, 10.047, 22.172], [6.564, 6.546, 23.552], [2.605, 1.3, 23.936], [5.417, 8.296, 23.984], [8.427, 6.67, 19.627], [9.228, 1.297, 22.451], [1.32, 0.808, 19.734], [2.562, 3.052, 21.976], [7.815, 6.551, 21.966], [0.795, 6.142, 16.92], [5.04, 7.592, 17.503], [2.605, 8.299, 23.933], [3.977, 8.297, 22.462], [1.115, 8.26, 16.803], [3.259, 8.181, 16.956], [5.417, 4.797, 23.984], [7.857, 8.298, 23.921], [7.999, 6.605, 17.683], [2.939, 10.083, 19.854], [8.456, 2.969, 19.25], [0.163, 8.296, 23.981], [5.088, 3.047, 22.172], [2.548, 6.583, 15.202], [6.564, 10.046, 23.553], [9.228, 8.297, 22.451], [3.408, 9.888, 17.924], [7.131, 9.943, 13.463], [5.612, 4.843, 18.173], [5.089, 6.546, 22.17], [3.975, 4.796, 22.463], [2.562, 10.053, 21.977], [4.269, 4.839, 20.321], [5.508, 3.176, 15.032], [10.45, 2.864, 18.49], [8.344, 0.383, 15.778], [1.366, 0.87, 13.896], [0.657, 0.712, 16.153], [9.303, 2.35, 15.566], [8.747, 5.914, 12.327], [10.154, 6.931, 13.673], [9.791, 3.363, 12.128], [2.092, 4.397, 14.298], [2.69, 6.6, 18.324], [9.646, 0.706, 13.591], [5.097, 9.958, 13.857], [0.552, 2.807, 14.444], [9.241, 9.873, 18.137], [6.736, 5.381, 14.909], [1.92, 2.413, 17.088], [6.418, 10.175, 17.952], [9.254, 8.838, 14.712]]}, "structure_after_r2SCAN": {"cell_angstrom": [10.5, 10.5, 29.0], "elements": "O O O O O O Si O Si Si Si O O O O O Si Si Si O O O O O O Si Si Si O O O Si O O O O Si O O O O Si O O O O Si Si O O Si Si O O Si O O O O O Si Si Si Si O O O Si O O O Si O O Hf O O Hf O Hf O O O Hf O Hf O O O O Hf O Hf Hf Hf Hf O O O O O O Hf O O O Hf O Hf O O O O Hf O O Hf Hf O O O Hf O O Hf O Hf O O O Hf Hf O O O Hf Hf O O O O Hf O O O O O Yb O Yb O Yb Ba Yb O O Yb O O O Yb Ba O", "tags": "1011100110110100010100100110001000010111100100001000111100111110010101012111221222212211122121112112112221111211222212122112211221112212211122211111111111111111111", "positions_angstrom": [[3.269, 2.688, 18.867], [5.072, 6.774, 6.313], [5.96, 5.762, 9.438], [6.501, 3.86, 12.412], [5.675, 0.206, 15.329], [7.881, 7.636, 5.976], [1.552, 8.604, 6.318], [4.038, 7.439, 12.792], [4.447, 5.187, 9.534], [4.148, 9.952, 6.151], [5.014, 1.661, 15.557], [5.286, 8.059, 10.552], [2.979, 3.093, 6.22], [4.642, 3.777, 10.278], [3.766, 5.393, 8.043], [9.77, 1.144, 8.408], [4.413, 2.364, 6.452], [3.031, 7.529, 14.126], [8.202, 1.289, 8.812], [3.568, 6.107, 10.518], [1.189, 4.68, 7.802], [5.832, 3.13, 6.144], [1.14, 5.065, 12.922], [2.469, 7.542, 7.183], [9.342, 5.638, 5.255], [1.033, 8.175, 10.246], [3.575, 0.972, 11.669], [9.357, 4.074, 5.702], [6.7, 7.83, 8.168], [0.802, 9.751, 7.182], [1.2, 6.866, 9.3], [0.252, 5.694, 8.663], [4.373, 0.968, 5.604], [9.897, 6.681, 7.663], [2.63, 5.498, 5.72], [7.896, 7.266, 10.367], [3.447, 0.871, 8.605], [8.427, 2.853, 13.984], [0.591, 9.65, 9.646], [4.891, 1.869, 11.967], [10.33, 7.647, 11.246], [7.42, 2.819, 6.424], [1.883, 1.278, 8.422], [3.953, 4.206, 12.844], [0.444, 3.66, 5.614], [4.423, 2.023, 8.04], [1.805, 4.212, 6.345], [0.62, 0.262, 8.421], [4.051, 8.476, 15.029], [3.784, 10.035, 7.744], [9.432, 7.019, 6.123], [6.34, 7.835, 6.59], [2.132, 1.61, 11.989], [9.756, 5.287, 9.884], [6.451, 7.274, 9.67], [2.504, 8.426, 10.881], [8.34, 2.939, 5.016], [7.462, 1.465, 7.357], [3.726, 10.251, 12.736], [3.721, 0.498, 10.12], [4.983, 3.49, 11.9], [9.168, 6.467, 10.974], [3.83, 7.538, 11.179], [3.541, 6.37, 6.768], [8.438, 3.956, 7.1], [7.72, 1.425, 10.238], [2.795, 9.296, 5.446], [7.013, 3.653, 13.961], [5.598, 9.187, 6.026], [3.443, 1.733, 15.057], [0.24, 7.899, 5.579], [8.868, 9.797, 14.208], [8.478, 2.597, 21.847], [11.08, 6.049, 18.707], [2.208, 6.278, 19.938], [2.123, 3.992, 16.443], [8.477, 9.598, 21.848], [4.639, 0.843, 22.345], [1.69, 4.432, 20.444], [1.974, 6.092, 23.44], [8.521, 0.845, 23.805], [11.006, 6.094, 22.046], [11.005, 2.594, 22.048], [5.312, 2.675, 19.086], [3.268, 4.343, 23.816], [1.974, 2.592, 23.44], [4.44, 7.717, 20.166], [1.622, 8.234, 13.831], [9.884, 0.906, 20.23], [8.521, 4.344, 23.803], [7.228, 2.592, 23.434], [7.168, 6.847, 19.671], [9.891, 4.343, 22.332], [1.792, 2.552, 20.091], [7.672, 4.697, 16.753], [10.783, 9.602, 19.753], [0.828, 0.842, 23.86], [4.927, 1.925, 17.167], [9.828, 7.891, 20.287], [6.082, 0.842, 23.866], [8.757, 3.06, 17.129], [7.192, 1.847, 19.063], [1.974, 9.592, 23.44], [0.827, 4.344, 23.862], [3.228, 6.096, 21.858], [10.434, 5.704, 15.585], [5.496, 6.129, 19.16], [9.324, 4.261, 20.079], [10.685, 9.148, 16.298], [11.004, 9.592, 22.049], [1.872, 8.308, 19.85], [4.709, 0.788, 20.153], [5.752, 9.592, 22.053], [7.228, 6.091, 23.434], [3.269, 0.846, 23.817], [6.081, 7.841, 23.865], [9.036, 6.208, 19.559], [9.891, 0.843, 22.333], [1.928, 0.361, 19.606], [3.226, 2.597, 21.857], [8.479, 6.096, 21.847], [1.327, 5.756, 16.877], [5.593, 7.172, 17.392], [3.269, 7.845, 23.814], [4.641, 7.842, 22.343], [1.641, 7.893, 16.781], [3.803, 7.77, 16.937], [6.081, 4.342, 23.865], [8.52, 7.844, 23.802], [8.604, 6.091, 17.629], [3.545, 9.651, 19.774], [9.078, 2.511, 19.192], [0.827, 7.841, 23.862], [5.752, 2.592, 22.053], [2.892, 6.228, 15.118], [7.228, 9.591, 23.435], [9.892, 7.842, 22.332], [4.015, 9.469, 17.85], [7.537, 9.491, 13.392], [6.186, 4.398, 18.035], [5.753, 6.092, 22.051], [4.639, 4.342, 22.344], [3.226, 9.598, 21.858], [4.896, 4.392, 20.206], [5.904, 2.794, 14.82], [11.061, 2.45, 18.456], [8.715, -0.001, 15.725], [1.753, 0.563, 13.867], [1.11, 0.357, 16.057], [9.666, 1.944, 15.425], [8.94, 5.751, 12.354], [10.46, 6.573, 13.677], [10.175, 3.148, 12.033], [2.413, 4.061, 14.218], [3.245, 6.179, 18.221], [10.054, 0.239, 13.581], [5.467, 9.499, 13.697], [0.892, 2.479, 14.353], [9.856, 9.44, 18.024], [7.193, 5.001, 14.854], [2.393, 2.036, 17.039], [6.893, 9.877, 17.761], [9.579, 8.392, 14.75]]}, "run_times": ["melt and quench of 2 cells with the learned potential PET-MAD, 64 runs (163 atoms): 3,443 to 9,035 s each on 4 vCPUs (AMD EPYC, Intel Xeon).", "r²SCAN relaxation in VASP, 128 runs (163 atoms): 1,469 to 5,126 s each on 16 vCPUs (AMD EPYC, Intel Xeon).", "HSE06 single point in VASP, 4 runs (163 atoms): 1,320 to 2,649 s each on 16 vCPUs (AMD EPYC, Intel Xeon)."]}